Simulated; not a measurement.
{"formula": "MnNi2", "space_group": "Cmcm", "property": "electric field gradients and quadrupole couplings", "method": {"name": "r²SCAN", "program": "our DFT code", "known_error": "In our tests on 74 crystals, none a known magnet or with a U, 83 quadrupole couplings lay typically 10% from the measured ones, but small ones can be far off, and in four salts with nearly degenerate d orbitals Fe's Mössbauer splittings were mostly 1.6 to 3 times too large."}, "notes": ["The gradients are for atoms at rest. Vzz is the tensor's principal value of largest size. A coupling is the size of eQVzz/h, for the isotope's tabulated quadrupole moment Q (Stone, IAEA, INDC(NDS)-0833, 2021). A site's number counts its element's sites in the structure's order.", "The gradients are those of the magnetic state, whose order, uneven filling of the orbitals or slight distortion can give a site a gradient or an asymmetry that the structure's symmetry forbids. Where it makes a site's atoms differ, the largest is given. An NQR line leaves out the hyperfine field of that order, which would split it.", "The remaining notes are on the crystal's structure and ground state.", "r²SCAN can give a metal moments that are too large, or that the real one lacks, and can choose the wrong order.", "r²SCAN's large moments on Mn made several metals' volumes over 5% too large in our tests."], "caution": "Some of these results are doubtful; see the notes after them.", "values": {"sites": {"Mn": {"Vzz_1e21_V_per_m2": 0.32, "asymmetry": 0.0, "Vzz_axis": "along c", "isotope": "55Mn", "quadrupole_coupling_size_MHz": 2.59, "highest_NQR_line_MHz": 0.777}, "Ni1": {"Vzz_1e21_V_per_m2": 1.61, "asymmetry": 0.7, "isotope": "61Ni", "quadrupole_coupling_size_MHz": 6.31, "highest_NQR_line_MHz": 3.4}, "Ni2": {"Vzz_1e21_V_per_m2": 0.7, "asymmetry": 0.35, "isotope": "61Ni", "quadrupole_coupling_size_MHz": 2.74, "highest_NQR_line_MHz": 1.4}}}, "structure": {"cell": {"a": 3.435, "b": 10.926, "c": 3.699}, "sites": [["Mn", "4c", 0, 0.09, 0.25], ["Ni", "4c", 0, 0.4132, 0.25], ["Ni", "4c", 0, 0.7517, 0.25]], "relaxed_in": "r²SCAN", "starting_structure": "a calculated one from the Alexandria database"}, "ground_state": {"method": "r²SCAN", "program": "our DFT code", "energy_above_hull_meV_per_atom": 69, "magnetic_order": "ferromagnetic"}, "notes_on_the_results": {"notes": ["By Löwdin's projections, Mn's d orbitals hold 5.70 electrons, and dxy + dx²−y² − (dxz + dyz)/2 − dz² is +0.03, with z along the axis of Vzz. These counts move charge from anions to cations, so they compare only between sites with like neighbours, and to about 0.03 electron. A positive imbalance makes Vzz more positive, but uneven p orbitals, which aren't counted, often outweigh it.", "The gradient at Ni1 and Ni2 is less sure than the known error says. In our repeats of gradients over 0.3 × 10²¹ V/m² that passed our other checks, our DFT code's and VASP's sizes differed by over a quarter at 17 of 48 sites of Ni and 12 of 44 of Ir, against 4% of all others.", "At Ni1 and Ni2, a coarser mesh of k-points may change the gradient by up to a quarter, or by 0.04 × 10²¹ V/m² where it is small.", "The remaining notes are on the crystal's structure and ground state.", "Another structure of this formula, one built by analogy with a form of MnPd₂, in space group Pnma, lies 12 meV per atom below the crystal."]}, "run_times": {"this_property": ["Our DFT code, r²SCAN single point with electric field gradients, 2 runs (6 atoms, spin-polarised): 42 s (2,646 k-points) and 87 s (5,760 k-points) on 16 vCPUs (AMD EPYC).", "Our DFT code, r²SCAN single point (6 atoms, 1,344 k-points, spin-polarised): 95 s on 4 vCPUs (AMD EPYC).", "Together these used 41 vCPU-minutes."]}}